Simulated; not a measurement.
{"formula": "MgCu2In", "space_group": "Fm-3m", "property": "optical response and colour of a metal", "method": {"name": "r²SCAN", "program": "dft", "known_error": "In our tests on 21 metals, its reflectance near 633 nm missed the measured one by 4 percentage points in the median, but by 19 to 28 in copper, TiN and AuAl₂, and in an earlier test by 38 in VN."}, "notes": ["The spectrum is that of independent particles, without local fields or spin–orbit coupling. The free electrons' damping isn't calculated, but taken as 0.1 eV. The transitions between bands are smeared by 0.1 eV, and their lifetimes, which would smooth peaks and dips, are left out.", "A reflectance is a flat surface's at normal incidence, and the colour is that of its mirror reflection in daylight. They and ε are means over polarisations. The film is free-standing and has that mean ε, and the sunlight is AM1.5G. The sphere is far smaller than the wavelength, and a value for a range is a mean over photon energy.", "r²SCAN puts the filled d bands of Cu too high, so any transitions from them begin too low, in a true metal by some tenths of an eV.", "The lowest plasmon is taken as the first energy at which ε₁ rises through zero with an ε₂ under 2, or under 5 if that zero is sharp. The strongest peak of energy loss can lie far higher. Over 8 eV ε₁ often grazes zero, so the plasmon can be many eV wide, and another zero could have counted. Its energy hasn't been tested against measurement."], "structure": {"cell": {"a": 6.296}, "sites": [["Mg", "4a", 0, 0, 0], ["Cu", "8c", 0.25, 0.25, 0.25], ["In", "4b", 0.5, 0.5, 0.5]], "relaxed_in": "r²SCAN", "starting_structure": "a calculated one from the Alexandria database"}, "values": {"unscreened_plasma_energy_of_free_electrons_eV": 7.76, "lowest_plasmon_eV": 12.54, "interband_onset_eV": null, "reflectance_percent": {"450 nm": 75, "550 nm": 66, "633 nm": 61, "650 nm": 59}, "permittivity_at_633_nm": {"ε1": 4.4, "ε2": 36}, "interband_ε2": {"0.5 eV": 27, "0.75 eV": 13, "1 eV": 4.7, "1.25 eV": 4.4, "1.5 eV": 5.6, "2 eV": 35, "3 eV": 11, "5 eV": 4.2}, "colour_CIELAB": {"L*": 85, "a*": -1, "b*": -6, "C*": 6}, "sunlight_absorbed_by_an_opaque_piece_percent": 29, "daylight_through_a_10_nm_film_percent": 12, "absorption_of_a_small_sphere_in_water_um2_per_um3": {"400 to 700 nm": 9.0, "700 to 1350 nm": 6.9}, "mean_interband_ε2_from_800_to_2500_nm": 9.0}, "ground_state": {"method": "r²SCAN", "program": "dft", "energy_above_hull_meV_per_atom": 32, "magnetic_order": "none"}, "notes_on_the_results": {"notes": ["The mean ε₁ first rises through zero at 1.55 eV, but with an ε₂ of 7.8 that is too damped to count as a plasmon. The lowest zero that is sharp, or has little loss, is the plasmon at 12.54 eV.", "Up to 8 eV, the mean ε₂ of the transitions between bands has a local peak of 35 at 2.0 eV. It is already over 1 at 0.3 eV, the lowest energy that is looked at, so no onset is given. A clear window, in which it stays under 1 just above the plasmon, is looked for only where the plasmon lies under 5 eV.", "Between 0.5 and 5 eV, a small sphere of it in water absorbs with its most prominent peak at 1.50 eV, where its cross-section for each volume is 22 μm² per μm³ and ε is −3.6 + 7.4i. By 5 eV that cross-section has risen further, to 123. The sphere's plasmon needs ε₁ near −3.5 and a small ε₂.", "The remaining notes are on the crystal's structure and ground state.", "Another structure of this formula, one from Alexandria in space group P6_3/mmc, lies 12 meV per atom below the crystal."]}, "run_times": {"this_property": ["r²SCAN single point with independent-particle optics (4 atoms, 1,024 k-points, 51 bands, k·p interpolation between the k-points): 22 s on 4 vCPUs (Intel Xeon)."]}}